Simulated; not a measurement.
{"material": "amorphous SiO₂/largely crystalline HfO₂ with an oxide layer of 75% Tb and 25% Ca", "family": "dipole layers between amorphous silica and largely crystalline hafnia", "design": {"dopant": "Tb", "codopant": "Ca", "share": 25}, "added_cations_1e14_per_cm2": {"Ca": 1.81, "Tb": 5.44}, "method": "Learned potentials made this structure. NEP89 quenched the two films, and PET-MAD relaxed them, and then, with every mass set to 25 u, melted the middle of the stack at 5000 K, held it at 3200 K for 4.5 ps, cooled it to 1400 K in 9 ps and then to 100 K, and relaxed it. r²SCAN in our DFT code at 500 eV (PAW, Γ point, dipole correction) then relaxed it for up to 12 steps, towards 0.12 eV/Å. Atoms tagged 0 stayed where the potentials put them, and those tagged 2 moved as one body. The undoped stacks' and crystalline oxides' values were calculated beforehand in our DFT code, with the same PAW files. A threshold shift is the vacuum step of a blank, which is the same stack with a layer of HfO₂, less this stack's. The learned potential is poor for open 4f shells, so it melted Y in place of Tb, and only the DFT relaxation tells the two apart. There Tb is trivalent, with its 4f electrons held in the core, so their levels are left out of the gap.", "check_against_measurements": "This method missed its check: for six elements, differences between mean shifts were 0.32 V off, where 0.25 was allowed and predicting no change gives 0.44. That supports a large change's direction, and not its size. The other quantities are unchecked. No measured shift was compared for Ca. No measured shift was compared for Tb.", "limits": "There is no silicon channel, gate metal or fixed charge, and the layer was put at the interface by hand. The potentials have no explicit long-range electrostatics. PET-MAD's energies favour large dipoles more than r²SCAN's do, so it probably exaggerates differences between layers. The slab's free faces can set its gap. The melt's height is fixed by an assumed volume for each oxide, which the added thickness mostly repeats.", "note": "This is one small glass. Its step scatters from glass to glass by 0.6 to 1.2 V, depending on the layer, so only the mean of many is a prediction. A state's shares are as our DFT code divides it among the atoms, and another division would give other shares.", "caution": "Some of these results are doubtful; see the notes after them.", "zero_of_the_shifts": "The blank only adds HfO₂ to HfO₂, which should shift nothing, yet its vacuum step lies 0.26 ± 0.05 V from that of the stack with no layer, for an unknown cause. So the zero of these shifts is unsure by about that much, and those from the blank were mostly more negative than the measured ones.", "threshold_shift_of_all_cells_V": {"mean": -0.544, "standard_error": 0.074, "cells": 127, "mean_from_the_stack_with_no_layer": -0.282}, "r2SCAN": {"vacuum_step_hafnia_less_silica_eV": -1.656, "slab_gap_eV": 3.782, "highest_filled_state_shares": {"O": 0.96, "Si": 0.0, "Hf": 0.03, "Tb": 0.01, "Ca": 0.0}, "lowest_empty_state_shares": {"O": 0.42, "Si": 0.0, "Hf": 0.55, "Tb": 0.02, "Ca": 0.0}, "threshold_shift_V": 0.033, "largest_force_left_eV_per_angstrom": 1.15, "dopants": {"Ca": {"effective_coordination_number": 5.12, "oxygen_bond_angstrom": 2.317, "share_of_its_oxygens_on_Si": 0.64, "share_of_its_oxygens_on_Hf": 0.45}, "Tb": {"effective_coordination_number": 5.84, "oxygen_bond_angstrom": 2.316, "share_of_its_oxygens_on_Si": 0.58, "share_of_its_oxygens_on_Hf": 0.58}}, "Si_O_Si_bridges": 40, "oxygens_on_one_Si": 17, "O_O_bonds": 0}, "structure_from_the_learned_potentials": {"cell_angstrom": [10.5, 10.5, 29.0], "elements": "O Si O Si O O O Si Si Si Si O O O O O O O Si O O O O O O O O Si Si O O O Si Si Si Si O O O O O Si O Si Si O O Si O O O Si Si Si O O Si O O O O O O O O O O Si Si O O Si O O O O Hf O Hf O Hf O O O O O O O Hf O O O O Hf O Hf Hf Hf Hf Hf O O O O O O O O Hf Hf O O O O O O O O Hf Hf O O Hf O Hf O O Hf O Hf O Hf O O Hf O Hf O Hf Hf O Hf O O O O O O O O O Tb Ca Tb Tb Ca O O O Tb Tb O Tb", "tags": "1110001101110111100011001101110100101100111100011110000000010000010000011221121111111212211212212211222212111121112221121222222221121121221211221111111111111111111", "positions_angstrom": [[7.535, 2.762, 15.363], [4.879, 7.406, 16.468], [6.433, 2.757, 9.708], [8.991, 2.382, 6.397], [5.299, 9.043, 7.296], [9.316, 6.219, 5.311], [4.811, 8.817, 17.382], [9.017, 1.646, 11.692], [4.609, 7.704, 7.879], [0.454, 3.869, 12.875], [6.913, 3.858, 10.815], [1.767, 10.247, 10.198], [9.418, 9.768, 7.658], [10.368, 2.487, 12.272], [7.342, 5.223, 10.021], [1.896, 6.666, 10.094], [4.064, 5.141, 9.894], [3.86, 3.095, 8.184], [1.38, 1.75, 6.756], [6.755, 5.609, 5.303], [1.985, 3.511, 13.364], [4.387, 7.657, 9.49], [10.026, 8.776, 5.31], [5.055, 3.831, 6.044], [4.806, 6.375, 17.739], [8.53, 1.324, 10.138], [8.08, 2.36, 7.751], [3.526, 6.654, 10.467], [10.295, 5.018, 15.692], [9.579, 6.454, 15.772], [10.437, 7.407, 7.508], [8.042, 3.151, 11.793], [5.292, 5.45, 5.977], [2.692, 6.386, 6.328], [2.646, 0.899, 9.486], [8.342, 5.941, 8.936], [5.823, 3.932, 12.025], [9.871, 5.656, 9.543], [0.071, 2.704, 6.669], [8.96, 0.892, 5.692], [1.726, 4.185, 9.567], [4.505, 0.508, 14.241], [0.558, 5.045, 11.77], [0.536, 9.615, 11.016], [9.948, 10.167, 6.16], [8.339, 5.241, 7.496], [8.464, 3.611, 5.478], [7.416, 1.636, 9.022], [10.016, 0.233, 11.644], [0.976, 8.965, 12.414], [5.934, 0.765, 15.051], [4.161, 2.634, 6.662], [5.199, 0.071, 7.811], [8.218, 5.172, 5.877], [0.951, 0.298, 6.158], [2.693, 2.35, 5.99], [10.4, 7.28, 5.878], [2.547, 5.174, 7.421], [3.906, 0.121, 8.789], [10.234, 8.681, 9.949], [8.208, 7.57, 8.777], [5.4, 6.366, 7.344], [3.919, 6.022, 5.294], [6.625, 0.3, 8.518], [1.715, 1.569, 8.319], [3.11, 1.955, 10.588], [4.995, 1.237, 6.685], [9.597, 8.398, 8.508], [3.162, 4.442, 8.749], [3.12, 7.67, 7.222], [1.366, 6.71, 5.476], [0.832, 5.412, 10.196], [1.413, 5.07, 15.878], [1.879, 9.77, 23.702], [1.88, 6.272, 23.706], [4.865, 1.369, 12.887], [10.044, 4.511, 19.388], [1.878, 2.769, 23.703], [4.626, 7.9, 19.413], [10.472, 6.659, 19.94], [4.298, 0.842, 19.44], [6.394, 4.108, 17.599], [3.66, 3.842, 16.912], [0.384, 9.646, 20.175], [6.319, 7.548, 15.781], [4.284, 4.522, 21.693], [2.97, 6.766, 19.444], [9.534, 4.528, 21.692], [3.03, 8.02, 23.278], [5.555, 9.751, 20.023], [1.387, 7.39, 17.481], [9.538, 8.02, 21.693], [1.286, 4.71, 18.519], [3.027, 1.02, 23.275], [6.805, 1.022, 21.889], [6.645, 2.443, 13.557], [0.444, 9.77, 22.173], [5.695, 6.272, 22.177], [1.505, 8.171, 19.296], [8.49, 7.769, 19.814], [9.531, 1.026, 21.69], [1.559, 4.522, 21.888], [9.571, 9.774, 23.641], [9.569, 2.774, 23.643], [7.268, 1.166, 17.656], [9.572, 6.272, 23.648], [3.723, 6.722, 12.017], [3.286, 1.157, 15.156], [7.852, 1.172, 19.577], [6.66, 4.413, 19.502], [6.809, 4.523, 21.887], [0.261, 1.758, 15.418], [2.568, 1.627, 19.022], [8.269, 3.219, 19.678], [4.281, 1.021, 21.693], [7.132, 6.271, 23.706], [4.322, 9.773, 23.65], [1.126, 9.226, 15.085], [9.03, 1.892, 16.442], [8.276, 1.022, 23.274], [8.174, 9.738, 19.915], [4.322, 6.269, 23.646], [8.281, 8.021, 23.277], [1.564, 8.021, 21.887], [3.027, 4.519, 23.277], [7.128, 2.774, 23.704], [6.812, 8.02, 21.889], [5.691, 2.773, 22.176], [7.13, 9.77, 23.703], [5.417, 2.724, 16.503], [0.352, 2.793, 20.13], [5.692, 9.77, 22.178], [5.088, 3.317, 14.624], [3.133, 9.42, 19.375], [0.442, 2.772, 22.174], [3.453, 7.196, 15.759], [8.279, 4.522, 23.276], [1.556, 1.021, 21.886], [0.8, 0.921, 19.309], [0.444, 6.273, 22.177], [5.786, 2.45, 19.962], [2.662, 5.646, 17.499], [4.286, 8.027, 21.696], [4.318, 2.771, 23.645], [4.702, 1.057, 17.52], [10.113, 4.359, 14.189], [8.243, 5.691, 19.104], [8.217, 1.095, 13.059], [4.089, 9.472, 14.312], [9.596, 4.032, 16.858], [8.874, 10.308, 15.732], [2.168, 2.974, 15.513], [2.644, 7.894, 13.544], [3.754, 3.243, 12.036], [6.8, 9.794, 16.533], [7.634, 5.975, 16.811], [9.598, 1.364, 18.352], [8.361, 8.112, 17.856], [5.978, 6.423, 20.087], [10.372, 0.089, 13.891], [10.18, 8.501, 16.535], [1.038, 9.92, 17.801], [2.802, 9.723, 16.403]]}, "structure_after_r2SCAN": {"cell_angstrom": [10.5, 10.5, 29.0], "elements": "O Si O Si O O O Si Si Si Si O O O O O O O Si O O O O O O O O Si Si O O O Si Si Si Si O O O O O Si O Si Si O O Si O O O Si Si Si O O Si O O O O O O O O O O Si Si O O Si O O O O Hf O Hf O Hf O O O O O O O Hf O O O O Hf O Hf Hf Hf Hf Hf O O O O O O O O Hf Hf O O O O O O O O Hf Hf O O Hf O Hf O O Hf O Hf O Hf O O Hf O Hf O Hf Hf O Hf O O O O O O O O O Tb Ca Tb Tb Ca O O O Tb Tb O Tb", "tags": "1110001101110111100011001101110100101100111100011110000000010000010000011221121111111212211212212211222212111121112221121222222221121121221211221111111111111111111", "positions_angstrom": [[7.677, 2.901, 15.086], [5.255, 7.632, 16.095], [6.493, 2.739, 9.719], [8.991, 2.382, 6.397], [5.299, 9.043, 7.296], [9.316, 6.219, 5.311], [5.221, 9.115, 16.914], [9.084, 1.617, 11.65], [4.609, 7.704, 7.879], [0.551, 3.924, 12.847], [7.009, 3.888, 10.754], [1.708, 10.123, 9.954], [9.418, 9.768, 7.658], [10.397, 2.489, 12.407], [7.316, 5.274, 9.986], [1.93, 6.644, 10.052], [4.1, 5.096, 9.88], [3.86, 3.095, 8.184], [1.38, 1.75, 6.756], [6.755, 5.609, 5.303], [2.106, 3.617, 13.224], [4.404, 7.63, 9.491], [10.026, 8.776, 5.31], [5.055, 3.831, 6.044], [5.274, 6.74, 17.479], [8.632, 1.28, 10.082], [8.08, 2.36, 7.751], [3.55, 6.612, 10.444], [10.698, 5.219, 15.561], [10.062, 6.693, 15.636], [10.437, 7.407, 7.508], [8.201, 3.219, 11.651], [5.292, 5.45, 5.977], [2.692, 6.386, 6.328], [2.618, 0.85, 9.46], [8.342, 5.941, 8.936], [5.938, 3.987, 11.97], [9.884, 5.639, 9.501], [0.071, 2.704, 6.669], [8.96, 0.892, 5.692], [1.747, 4.169, 9.583], [4.567, 0.554, 13.816], [0.518, 5.069, 11.715], [0.578, 9.583, 10.954], [9.948, 10.167, 6.16], [8.339, 5.241, 7.496], [8.464, 3.611, 5.478], [7.459, 1.604, 9.022], [10.183, 0.278, 11.673], [1.282, 9.02, 12.278], [5.907, 0.944, 14.78], [4.161, 2.634, 6.662], [5.199, 0.071, 7.811], [8.218, 5.172, 5.877], [0.951, 0.298, 6.158], [2.693, 2.35, 5.99], [10.4, 7.28, 5.878], [2.547, 5.174, 7.421], [3.906, 0.121, 8.789], [10.166, 8.636, 9.996], [8.208, 7.57, 8.777], [5.4, 6.366, 7.344], [3.919, 6.022, 5.294], [6.625, 0.3, 8.518], [1.715, 1.569, 8.319], [2.957, 1.851, 10.658], [4.995, 1.237, 6.685], [9.597, 8.398, 8.508], [3.162, 4.442, 8.749], [3.12, 7.67, 7.222], [1.366, 6.71, 5.476], [0.839, 5.413, 10.162], [1.817, 5.202, 15.645], [2.091, 10.176, 23.302], [2.092, 6.678, 23.307], [5.028, 1.443, 12.519], [10.271, 4.836, 18.912], [2.089, 3.175, 23.303], [5.0, 8.32, 18.978], [10.661, 7.119, 19.499], [4.429, 1.294, 19.027], [6.778, 4.403, 17.174], [4.082, 4.238, 16.871], [0.724, 10.014, 19.787], [6.654, 7.728, 15.325], [4.496, 4.928, 21.293], [3.38, 7.143, 19.157], [9.745, 4.933, 21.292], [3.242, 8.426, 22.878], [5.837, 10.283, 19.626], [1.864, 7.871, 17.177], [9.749, 8.426, 21.293], [1.557, 5.214, 18.257], [3.238, 1.426, 22.875], [7.017, 1.428, 21.49], [6.718, 2.47, 13.31], [0.656, 10.176, 21.773], [5.906, 6.677, 21.777], [1.844, 8.462, 19.032], [8.646, 8.073, 19.422], [9.742, 1.432, 21.29], [1.771, 4.928, 21.488], [9.782, 10.18, 23.241], [9.78, 3.18, 23.243], [7.062, 1.313, 17.31], [9.784, 6.678, 23.249], [3.772, 6.559, 11.986], [3.044, 1.068, 14.317], [7.814, 1.402, 19.185], [6.896, 4.765, 19.073], [7.021, 4.929, 21.487], [0.707, 2.18, 15.369], [2.675, 2.009, 19.019], [8.334, 3.456, 19.382], [4.492, 1.427, 21.293], [7.343, 6.677, 23.306], [4.533, 10.178, 23.251], [1.559, 9.308, 14.878], [9.382, 2.167, 16.05], [8.488, 1.428, 22.875], [8.444, 10.05, 19.536], [4.533, 6.675, 23.246], [8.492, 8.427, 22.877], [1.776, 8.427, 21.487], [3.238, 4.925, 22.877], [7.34, 3.18, 23.304], [7.023, 8.426, 21.489], [5.902, 3.179, 21.777], [7.342, 10.176, 23.303], [5.788, 2.87, 16.293], [0.463, 3.164, 19.7], [5.904, 10.176, 21.778], [4.97, 3.301, 14.509], [3.464, 9.776, 18.769], [0.653, 3.178, 21.774], [3.832, 7.191, 15.511], [8.49, 4.928, 22.876], [1.767, 1.427, 21.486], [0.87, 1.279, 18.904], [0.655, 6.678, 21.777], [5.839, 2.837, 19.483], [3.082, 5.942, 17.233], [4.498, 8.433, 21.296], [4.53, 3.177, 23.245], [4.286, 1.545, 16.953], [10.253, 4.517, 14.144], [8.5, 5.982, 18.672], [8.043, 1.083, 12.811], [4.421, 9.48, 13.998], [9.908, 4.318, 16.748], [9.344, 10.684, 15.353], [2.821, 3.139, 15.374], [2.859, 7.888, 13.481], [3.805, 3.356, 11.84], [7.216, 9.948, 15.887], [7.99, 6.236, 16.406], [9.562, 1.634, 17.966], [8.513, 8.443, 17.432], [6.41, 6.928, 19.715], [11.426, 0.496, 13.712], [10.518, 8.821, 16.271], [1.243, 10.453, 17.386], [3.141, 10.008, 16.267]]}, "notes_on_the_results": {"known_limit": "Where our DFT code holds a lanthanide's 4f shell in the core, it uses pslibrary's PAW files with an added f projector. That projector was set by agreement with VASP, so a repeat in VASP isn't wholly independent. "}, "run_times": ["melt and quench of 2 cells with the learned potential PET-MAD, 64 runs (163 atoms): 2,043 to 5,479 s each on 4 vCPUs (AMD EPYC, Intel Xeon).", "r²SCAN relaxation in our DFT code, 127 runs (163 atoms): 131 to 1,026 s each on 16 vCPUs (AMD EPYC, Intel Xeon).", "HSE06 single point in our DFT code, 4 runs (163 atoms): 568 to 912 s each on 16 vCPUs (AMD EPYC, Intel Xeon)."]}